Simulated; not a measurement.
{"formula": "Ga2SbP", "space_group": "P-4m2", "property": "infrared spectrum", "method": {"name": "r²SCAN+rVV10, from the harmonic vibrations at Γ and the Born charges, with the response to a field in r²SCAN", "program": "dft", "known_error": "In our tests of r²SCAN on 200 measured infrared and Raman lines of 41 crystals, half of the frequencies were within 1.6% and nine in ten within 7%, soft ones worst, but no intensity was compared with a measurement."}, "notes": ["By symmetry, the optical modes are A1, seen in Raman spectra alone; and 2B2 + 3E, seen in both Raman and infrared spectra.", "Only a few kinds of bond are examined in naming a mode's motion, so it may also stretch others.", "The lines are at their harmonic, transverse frequencies. Stability away from Γ wasn't calculated. Intensities are areas, averaged over directions and for a mole of the formula as it's written. A relative one has the largest as 100, and is null where symmetry forbids the line. Brackets give the direction of the field that is absorbed. Only the main shares of the kinetic energy are given.", "The values leave out spin–orbit coupling.", "The remaining notes are on the crystal's structure and ground state.", "With spin–orbit coupling a gap in r²SCAN+rVV10 is usually too narrow, so it needn't be nearer the real one than the gap without."], "caution": "The crystal's structure or ground state is in some doubt; see the notes after the results.", "values": {"infrared_active_lines": 5, "strongest_line_cm-1": 321, "its_intensity_km_per_mol": 609, "total_intensity_km_per_mol": 940, "highest_polar_longitudinal_frequency_cm-1": 345, "lines": [{"frequency_cm-1": 76, "symmetry": "E (⊥ c)", "relative_intensity": 0, "raman_active": true, "kinetic_energy": "Ga 65%, Sb 21%"}, {"frequency_cm-1": 215, "symmetry": "B2 (∥ c)", "relative_intensity": 9, "raman_active": true, "kinetic_energy": "Sb 58%, Ga 33%"}, {"frequency_cm-1": 228, "symmetry": "A1", "relative_intensity": null, "raman_active": true, "kinetic_energy": "Ga 100%"}, {"frequency_cm-1": 235, "symmetry": "E (⊥ c)", "relative_intensity": 12, "raman_active": true, "kinetic_energy": "Ga 61%, Sb 38%"}, {"frequency_cm-1": 321, "symmetry": "E (⊥ c)", "relative_intensity": 100, "raman_active": true, "kinetic_energy": "P 74%, Ga 25%", "motion": "stretches Ga–P"}, {"frequency_cm-1": 332, "symmetry": "B2 (∥ c)", "relative_intensity": 34, "raman_active": true, "kinetic_energy": "P 81%, Ga 19%", "motion": "stretches Ga–P"}]}, "structure": {"cell": {"a": 4.075, "c": 5.787}, "sites": [["Ga", "2g", 0, 0.5, 0.2761], ["Sb", "1a", 0, 0, 0], ["P", "1c", 0.5, 0.5, 0.5]], "relaxed_in": "r²SCAN+rVV10", "starting_structure": "a calculated one from the Open Quantum Materials Database"}, "ground_state": {"method": "r²SCAN+rVV10", "program": "dft", "energy_above_hull_meV_per_atom": 77, "magnetic_order": "none"}, "notes_on_the_results": {"notes": ["The Born charges, as means over directions and each element's atoms, are 1.97 for Ga, −1.55 for Sb and −2.39 for P. A line's dipole needn't follow from the mean Born charges, since their principal values run from −2.07 to −1.29 for Sb.", "The remaining notes are on the crystal's structure and ground state.", "In r²SCAN+rVV10, a gap as narrow as this crystal's is often half the real one, or less."]}, "run_times": {"this_property": ["r²SCAN+rVV10 finite-difference Γ-point phonons with their ground state (4 atoms, 392 k-points): 23 s on 16 vCPUs (AMD EPYC).", "r²SCAN DFPT permittivity and Born charges with their ground state (4 atoms, 392 k-points, further k-points of its own for the field's response): 72 s on 4 vCPUs (AMD EPYC).", "Together these used 11 vCPU-minutes."]}}